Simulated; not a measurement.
{"formula": "Fe6AlGe", "space_group": "P4/mmm", "property": "relaxed structure and formation energy", "method": {"name": "r²SCAN", "program": "dft", "known_error": "On magnetic metals in our tests, it missed measured formation enthalpies by 0.08 eV per atom and volumes by 2% on average. Its competing phases and elements may have used one too. Put on one zero, their energies agreed within 0.13 meV per atom in nine of ten, but about one magnetic run in fifty ended in another state."}, "notes": ["A learned potential took the relaxation's first steps, and DFT finished it. No distortion of lower symmetry was looked for, except any that an order of spins or orbitals brings, so the crystal may be unstable against one.", "The hull is built from a list of measured and predicted phases of these elements, in the same method. Most of those were relaxed by a learned potential and then loosely by DFT, which in a few left the potential's cell as it was.", "In our tests the cohesive energies of 22 transition metals missed by 0.4 eV per atom on average, and a compound carries its elements' errors in proportion.", "The states at the Fermi level are averaged over about 0.1 eV.", "A label such as Fe1 counts that element's sites, in the structure's order.", "The formation energy is relative to ferromagnetic bcc Fe, fcc Al and diamond Ge.", "Our list of phases has no other structure of this formula, so none was compared.", "r²SCAN puts the magnetic metals Cr, Fe and Co too low in energy beside many of their compounds, so one that has been made can seem unstable, most of all where that element is among its competing phases. In our tests, the formation energies of CoSb, Co₂P, Zr₂Co, HfCo₂, FeGe, FeSi and Cr₃Si lay about 0.1 to 0.2 eV per atom above measured ones, but those of Pt's alloys with Cr or Fe (CrPt₃, FePt, FePt₃ and Fe₃Pt) lay about as far below.", "r²SCAN can give a metal moments that are too large, or that the real one lacks, and can choose the wrong order."], "values": {"formation_energy_eV_per_atom": -0.126, "energy_above_hull_meV_per_atom": 5, "cohesive_energy_eV_per_atom": 4.56, "band_gap_eV": 0.0, "states_at_fermi_level_per_eV_per_atom": 0.43, "unenhanced_sommerfeld_coefficient_mJ_per_K2_per_mol_of_atoms": 1.01, "density_g_per_cm3": 7.44, "volume_Å3_per_atom": 12.13, "magnetic_order": "ferromagnetic", "kind_of_order_is_decided_in_this_method": true, "net_moment_μB_per_formula_unit": 14.74, "dimensions_of_bonding": 3, "is_polar": false, "nearest_neighbours_Å": {"Fe–Al": 2.58, "Fe–Fe": 2.58, "Fe–Ge": 2.58}, "neighbours": {"Fe1": "4 Al at 2.58 Å and 8 Fe at 2.58 Å [cuboctahedron]", "Fe2": "8 Fe at 2.58 Å and 4 Ge at 2.58 Å [cuboctahedron]", "Fe3": "8 Fe at 2.58 Å, 2 Ge at 2.58 Å and 2 Al at 2.58 Å [cuboctahedron]", "Al": "12 Fe at 2.58 Å [cuboctahedron]", "Ge": "12 Fe at 2.58 Å [cuboctahedron]"}, "shortest_distances_of_other_pairs_Å": {"Al–Al": 3.65, "Ge–Ge": 3.65, "Al–Ge": 3.65}, "lowest_mixture_of_other_formulas": [{"formula": "Fe3Al", "space_group": "R-3m", "share_of_atoms": 0.5, "formation_energy_eV_per_atom": -0.188, "structure_is_from": "our own calculations"}, {"formula": "Fe3Ge", "space_group": "Pm-3m", "share_of_atoms": 0.5, "formation_energy_eV_per_atom": -0.075, "structure_is_from": "the Materials Project"}], "energy_above_that_mixture_meV_per_atom": 5}, "structure": {"cell": {"a": 3.646, "c": 7.302}, "sites": [["Fe", "1a", 0, 0, 0], ["Fe", "1b", 0, 0, 0.5], ["Fe", "4i", 0, 0.5, 0.2503], ["Al", "1c", 0.5, 0.5, 0], ["Ge", "1d", 0.5, 0.5, 0.5]], "relaxed_in": "r²SCAN", "before_relaxation": {"source": "a calculated one, made by putting other elements into a structure from the Materials Project or the Crystallography Open Database and relaxing it with the learned potential PET-OMat", "space_group": "P4/mmm", "cell": {"a": 3.645, "c": 7.294}, "sites": [["Fe", "1a", 0, 0, 0], ["Fe", "1b", 0, 0, 0.5], ["Fe", "4i", 0, 0.5, 0.2508], ["Al", "1c", 0.5, 0.5, 0], ["Ge", "1d", 0.5, 0.5, 0.5]]}}, "notes_on_the_results": {"notes": ["The relaxed crystal is itself among the listed phases, one built by analogy with a form of Ni₆AlGe."]}, "run_times": {"relaxation_and_ground_state": ["The learned potential PET-OMat, first guess at the structure, which DFT may not use (8 atoms): 6 s on 4 vCPUs (Intel Xeon).", "r²SCAN single point, 15 runs: from 6 s (8 atoms, 384 k-points, light settings) to 40 s (8 atoms, 968 k-points, spin-polarised) on 4 vCPUs (AMD EPYC), summing to 3.4 min.", "r²SCAN single point, 8 runs (16 atoms, spin-polarised): from 10 s (192 k-points, light settings) to 16 s (200 k-points, light settings) on 16 vCPUs (AMD EPYC), summing to 1.8 min.", "r²SCAN relaxation, 4 runs (spin-polarised): from 10 s (8 atoms, 384 k-points, 6 steps) to 32 s (16 atoms, 245 k-points, 7 steps) on 16 vCPUs (AMD EPYC), summing to 82 s.", "r²SCAN single point with band energies (8 atoms, 968 k-points, bands at 214 k-points, spin-polarised): 14 s on 16 vCPUs (AMD EPYC).", "Together these used 68 vCPU-minutes."]}}